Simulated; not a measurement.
{"formula": "Y5ZnSe4", "space_group": "I4/m", "property": "plasma frequency and Fermi velocity", "method": {"name": "r²SCAN", "program": "The DFT code and BoltzTraP2 26.3.1", "known_error": "In our tests on 28 metals, its plasma frequencies missed the measured ones by 13% in the median and were mostly too high, most of all in the magnets Fe and FeSn, at 1.7 and 2.6 times the measured."}, "notes": ["BoltzTraP2 interpolated the bands from 125 irreducible k-points. The sums over the Fermi surface are at 300 K, without spin–orbit coupling. The plasma frequency is Drude's, unscreened. All electrons are taken to have one mean free path λ, which isn't calculated. Correlations that make electrons heavier are left out."], "values": {"plasma_frequency_eV": 2.52, "rms_fermi_velocity_1e5_m_per_s": 4.38, "resistivity_times_mean_free_path_1e-16_ohm_m2": 36.7, "lowest_plasma_frequency_eV": 2.44, "highest_plasma_frequency_eV": 2.68, "resistivity_times_mean_free_path_along_best_axis_1e-16_ohm_m2": 31.2, "resistivity_times_mean_free_path_along_worst_axis_1e-16_ohm_m2": 40.3}, "structure": {"cell": {"a": 9.167, "c": 5.784}, "sites": [["Y", "2a", 0, 0, 0], ["Y", "8h", 0.2087, 0.4025, 0], ["Zn", "2b", 0, 0, 0.5], ["Se", "8h", 0.0963, 0.6964, 0]], "relaxed_in": "r²SCAN", "starting_structure": "a calculated one from the Alexandria database"}, "ground_state": {"method": "r²SCAN", "program": "dft", "energy_above_hull_meV_per_atom": 0, "magnetic_order": "none"}, "notes_on_the_results": {"notes": ["The plasma frequency is 2.44 eV in the ab plane and 2.68 along c, with a root mean square of 2.52. On their own k-mesh, these sums have 0.31 states per eV and atom at the Fermi level.", "The resistivity times λ is 40.3 × 10⁻¹⁶ Ω m² in the ab plane and 31.2 along c, with a harmonic mean of 36.7."]}, "run_times": {"this_property": ["r²SCAN single point with band energies (10 atoms, 180 k-points, bands at 50 k-points): 21 s on 4 vCPUs (AMD EPYC).", "r²SCAN single point with band energies, 2 runs (10 atoms, 180 k-points): 13 s (bands at 125 k-points) and 17 s (bands at 320 k-points) on 16 vCPUs (AMD EPYC).", "BoltzTraP2, band interpolation and Boltzmann transport, 2 runs (10 atoms, 6 bands): 3 s (50 irreducible k-points) and 3 s (125 irreducible k-points) on 4 vCPUs (AMD EPYC).", "Together these used 9.8 vCPU-minutes."]}}